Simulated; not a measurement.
{"formula": "LiPr2OsO6", "space_group": "P2_1/c", "property": "band gap", "method": {"name": "HSE06, without phonons or spin–orbit coupling", "program": "our DFT code", "known_error": "In our one test on a magnet of a 4d or 5d metal HSE06's gap was about 2 eV wider than the measured one, and in 44 magnetic insulators of 3d metals it missed by 0.7 eV on average."}, "notes": ["Whether the gap is direct is judged in the zone of the magnetic cell, which is twice as large as the crystal's primitive cell and folds its bands.", "Real 4f levels can lie within the gap, and absorb light below it.", "Spin–orbit coupling, which is left out, may change this gap.", "The remaining notes are on the crystal's structure and ground state.", "Pr is calculated as trivalent, with its 4f electrons held in the core, so their moment and levels are left out. Its PAW file is pslibrary's, regenerated with an added f projector that was set by agreement with VASP.", "Pr's filled 4f level can really lie above the anions' bands, and narrow the gap greatly. Pr₂O₃'s measured optical gap is 3.9 eV (quoted by Boust et al., arXiv:2110.00400), while in our test HSE06 gave 5.3 with Pr's 4f shell frozen.", "The ground state's values with spin–orbit coupling are our DFT code's without it, plus the changes that VASP finds in r²SCAN, since our DFT code can't add it with our PAW files that hold 4f electrons in the core.", "The magnetic orders were compared without spin–orbit coupling, which is strong on Os, and can change which is lowest.", "r²SCAN can choose the wrong magnetic order, or give one to a crystal that really has none."], "caution": "The crystal's structure or ground state is in some doubt; see the notes after the results.", "structure": {"cell": {"a": 5.486, "b": 5.748, "c": 9.505, "beta": 124.84}, "sites": [["Li", "2a", 0, 0, 0], ["Pr", "4e", 0.2348, 0.0622, 0.7489], ["Os", "2d", 0.5, 0, 0.5], ["O", "4e", 0.1661, 0.1917, 0.4556], ["O", "4e", 0.2636, 0.7154, 0.4517], ["O", "4e", 0.3448, 0.0248, 0.2566]], "relaxed_in": "r²SCAN", "starting_structure": "a calculated one from the Materials Project"}, "values": {"band_gap_eV": 2.41, "gap_type": "direct", "least_direct_gap_eV": 2.41, "band_gap_with_spin_orbit_eV": null}, "ground_state": {"method": "r²SCAN", "program": "our DFT code", "energy_above_hull_meV_per_atom": 0, "band_gap_eV": 1.2, "band_gap_with_spin_orbit_eV": 1.08, "magnetic_order_without_4f_moments": "antiferromagnetic"}, "notes_on_the_results": {"notes": ["HSE06 with spin–orbit coupling isn't set up here for magnets. The change that the coupling makes in VASP's r²SCAN would leave a gap of 2.29 eV, but what it does to this partly filled shell there needn't hold in HSE06.", "The remaining notes are on the crystal's structure and ground state.", "The ground state's band edges weren't searched for again with spin–orbit coupling, so its gap with that may be too wide."]}, "run_times": {"this_property": ["Our DFT code, HSE06 single point (40 atoms, 16 k-points, spin-polarised): 5.9 min on 32 vCPUs (AMD EPYC)."]}}